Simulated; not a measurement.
{"reaction": "ZrCl3(OEt) → ZrCl3 + OEt", "what": "Loss of OEt from trichloro(ethoxo)zirconium as a radical, in the gas", "ligands": {"OEt": "ethoxo"}, "about": "Each species is calculated as one uncharged molecule in vacuum, in its lowest form found, whatever its form in a real solid, liquid or vapour. Molecules are chosen to fill series, and some have never been made.", "series": ["Loss of OEt from MCl3(OEt) as a radical, in the gas", "Loss of X from ZrCl3X as a radical, in the gas", "Loss of OEt from Zr(OEt)Z3 as a radical, in the gas"], "method": {"program": "The DFT code, in Gaussian basis sets, with all electrons and scalar relativity (X2C).", "structures": "Shapes, conformers and spins were searched with the learned potential OrbMol-v2. The lowest few of each spin were then relaxed in PBE0-D3(BJ), which also gave the harmonic vibrations. That used x2c-TZVPPall on C and H, and the energies' basis on other atoms.", "energies": "Single points on those structures, each with a search for lower electronic states, in x2c-TZVPPall (quadruple zeta from K on) with added diffuse functions, and with no counterpoise correction. Open shells are unrestricted, and so is a singlet where that lowers it. Each species has the spin that is lowest in ωB97M-V, which is the main method. ωB97M(2) is a double hybrid. Its second-order term can fail badly for a partly filled d shell, above all in the first row.", "CCSD(T)": "On restricted Hartree–Fock orbitals, in x2c-TZVPPall, plus MP2's change on going to x2c-QZVPPall with added diffuse functions. Hf to Hg instead have cc-pwCVTZ-PP and cc-pwCVQZ-PP, with core potentials. The valence is correlated, with any shells just under it, and the rest is frozen. It isn't extrapolated to a complete basis.", "thermal_terms": "An ideal gas at 1 bar, of rigid rotors with PBE0-D3(BJ)'s unscaled harmonic vibrations. The entropy of modes under about 100 cm⁻¹ is damped by Grimme's formula. Only one conformer counts, so entropies and free energies of floppy molecules are rough. All the methods share these terms, and the spin–orbit shift.", "charges_and_bond_orders": "Intrinsic charges and spin populations come from the DFT code's own form of intrinsic atomic orbitals, and bond orders are Wiberg–Mayer indices in similar orbitals.", "spin_orbit_coupling": "Its shift is that of self-consistent two-component PBE0, in a triple-zeta basis with spin–orbit core potentials on heavy atoms. A light degenerate radical has its first-order lowering instead, and a free F, Cl or Br atom has its hydride's shift plus that lowering (an atom's from the DFT code's built-in PBE atom)."}, "check_against_measurements": "This reaction counts as unchecked, as the check had too few cases like it. On 30 measured transition metals' bond enthalpies (nearly all to F, Cl or methyl, and none of them to Zr or Hf), ωB97M-V is off by a mean of 18 kJ/mol (4.8%), and passes the marks that were set beforehand.", "check_of_the_search": "Of 139 random reactions that were searched again, with 2.5 times the effort and other random starts, 0 of 263 species and 2 of 32 saddles came out over 4 kJ/mol lower. The largest fall in a barrier was 41 kJ/mol (13%). The reaction enthalpies moved by a mean of 0.1 kJ/mol (0.04%). That leaves out 1 whose repeat hadn't ended.", "products_less_reactants": {"enthalpy_at_298_K_kJ_per_mol": {"ωB97M-V": 480.6, "PBE0-D3(BJ)": 468.9, "r²SCAN-D4": 468.6, "ωB97M(2)": 491.1, "CCSD(T)": 495.2}, "agreement": "The 5 values agree on its sign. They span 27 kJ/mol, or 6% of ωB97M-V's.", "its_parts_kJ_per_mol": {"ωB97M-V electronic energy": 495.7, "spin–orbit shift": -0.2, "PBE0-D3(BJ) zero-point energy": -16.3, "heating to 298 K": 1.4}, "PBE0-D3(BJ)_entropy_at_298_K_J_per_mol_K": 175, "ωB97M-V_Gibbs_energy_at_1_bar_kJ_per_mol": {"298 K": 428, "500 K": 391, "700 K": 354}, "D3(BJ)_dispersion's_part_of_PBE0's_value_kJ_per_mol": 10.7}, "the_broken_bond_in_PBE0-D3(BJ)": {"ligand": "OEt", "distances_Å": {"Zr–O": 1.861}, "bond_order": 1.18, "relaxed_force_constant_N_per_m": 468, "ligand's_intrinsic_charge_e": -0.23, "ligand's_Bader_charge_e": -0.54, "electronic_energy_to_part_the_unrelaxed_fragments_kJ_per_mol": 511, "their_relaxation_afterwards_kJ_per_mol": {"the rest": -21, "the ligand": -7}}, "ceilings_on_the_rate": {"method": "A rough ceiling, as no path was searched: the equilibrium constant, times the rate at which the two products would rejoin if every collision of hard spheres 5 Å across did so, and at most kT/h. A barrier to rejoining, a change of spin or the need to line up makes the real rate lower, perhaps by powers of ten. It's the forward rate alone, in the high-pressure limit, so a small molecule at a reactor's pressure can be far slower, and a surface far faster. The rates aren't checked against measurements, and an error of 10 kJ/mol changes one 8-fold at 300 °C. The methods share their entropies, whose error can be tenfold too, and isn't in the spread.", "200 °C": {"log10_of_the_rate_per_s": {"ωB97M-V": -33.9, "PBE0-D3(BJ)": -32.6, "r²SCAN-D4": -32.6, "ωB97M(2)": -35.1, "CCSD(T)": -35.5}, "spread_across_methods_in_powers_of_ten": 2.9, "in_ωB97M-V": {"set_by": "the products' parting", "ΔH_kJ_per_mol": 479, "log10_of_the_prefactor_of_exp(−ΔH/RT)_per_s": 19.0}}, "300 °C": {"log10_of_the_rate_per_s": {"ωB97M-V": -24.6, "PBE0-D3(BJ)": -23.6, "r²SCAN-D4": -23.6, "ωB97M(2)": -25.6, "CCSD(T)": -26.0}, "spread_across_methods_in_powers_of_ten": 2.4, "in_ωB97M-V": {"set_by": "the products' parting", "ΔH_kJ_per_mol": 479, "log10_of_the_prefactor_of_exp(−ΔH/RT)_per_s": 19.0}}, "400 °C": {"log10_of_the_rate_per_s": {"ωB97M-V": -18.1, "PBE0-D3(BJ)": -17.2, "r²SCAN-D4": -17.2, "ωB97M(2)": -18.9, "CCSD(T)": -19.3}, "spread_across_methods_in_powers_of_ten": 2.1, "in_ωB97M-V": {"set_by": "the products' parting", "ΔH_kJ_per_mol": 478, "log10_of_the_prefactor_of_exp(−ΔH/RT)_per_s": 18.9}}}, "species": [{"species": "ZrCl3(OEt)", "name": "trichloro(ethoxo)zirconium", "formula": "C2H5Cl3OZr", "spin": "singlet", "starts_relaxed": {"by the learned potential": 24, "by DFT, until clearly higher": 2}, "in_PBE0-D3(BJ)": {"bonds_to_the_centre": [{"ligand": "Cl", "count": 3, "distances_Å": {"Zr–Cl": 2.344}, "bond_order": 0.98, "relaxed_force_constant_N_per_m": 229, "ligand's_intrinsic_charge_e": -0.38}, {"ligand": "OEt", "count": 1, "distances_Å": {"Zr–O": 1.861}, "bond_order": 1.18, "relaxed_force_constant_N_per_m": 468, "ligand's_intrinsic_charge_e": -0.23}], "angles_degrees": {"Cl–Zr–Cl": [111], "Cl–Zr–O": [108]}, "centre's_charge_e": {"intrinsic": 1.36, "Bader": 2.45}, "dipole_moment_D": 3.71, "highest_filled_level_eV": -9.05, "orbital_gap_eV": 7.25, "zero_point_energy_kJ_per_mol": 194.1, "entropy_at_298_K_J_per_mol_K": 446, "strongest_harmonic_infrared_bands_[cm⁻¹,km/mol]": [[415, 251], [567, 49], [1186, 570], [3047, 42], [3140, 39]], "atoms_Å": "Zr 0.000 0.000 0.000; Cl 2.170 0.751 0.470; Cl -1.317 1.748 -0.838; Cl 0.041 -1.798 -1.504; C -2.730 -0.219 2.932; C -1.429 -0.966 2.773; O -0.773 -0.585 1.589; H -3.223 -0.524 3.857; H -2.557 0.857 2.973; H -3.402 -0.430 2.099; H -1.598 -2.046 2.731; H -0.755 -0.764 3.610"}}, {"species": "ZrCl3", "name": "zirconium trichloride", "formula": "Cl3Zr", "spin": "doublet", "⟨S²⟩_in_ωB97M-V": 0.751, "starts_relaxed": {"by the learned potential": 16, "by DFT, until clearly higher": 5}, "in_PBE0-D3(BJ)": {"bonds_to_the_centre": [{"ligand": "Cl", "count": 3, "distances_Å": {"Zr–Cl": 2.327}, "bond_order": 1.03, "relaxed_force_constant_N_per_m": 235, "ligand's_intrinsic_charge_e": -0.36}], "angles_degrees": {"Cl–Zr–Cl": [120]}, "centre's_charge_e": {"intrinsic": 1.07, "Bader": 1.92}, "centre's_intrinsic_spin_population": 1.05, "dipole_moment_D": 0.0, "highest_filled_level_eV": -6.25, "orbital_gap_eV": 3.61, "zero_point_energy_kJ_per_mol": 8.6, "entropy_at_298_K_J_per_mol_K": 342, "strongest_harmonic_infrared_bands_[cm⁻¹,km/mol]": [[423, 245]], "atoms_Å": "Zr 0.000 0.000 0.000; Cl 0.529 -2.262 0.126; Cl -2.108 0.664 -0.728; Cl 1.581 1.598 0.600"}}, {"species": "OEt", "name": "ethoxyl radical", "formula": "C2H5O", "smiles": "CC[O]", "spin": "doublet", "⟨S²⟩_in_ωB97M-V": 0.754}], "run_times": ["search over shapes, conformers and spins, with the learned potential OrbMol-v2, 3 runs (4 to 12 atoms): 11 to 48 s each on 4 vCPUs (AMD EPYC).", "PBE0-D3(BJ) relaxations and vibrations, in the DFT code (12 atoms): 325 s on 8 vCPUs (AMD EPYC).", "single points in four functionals, with PBE0's charges and bond orders, in the DFT code (12 atoms): 125 s on 8 vCPUs (AMD EPYC).", "PBE0-D3(BJ) relaxations and vibrations, in the DFT code, 2 runs (4 to 8 atoms): 45 to 356 s each on 4 vCPUs (AMD EPYC).", "single points in four functionals, with PBE0's charges and bond orders, in the DFT code, 2 runs (4 to 8 atoms): 31 to 59 s each on 4 vCPUs (AMD EPYC).", "PBE0 single points without and with spin–orbit coupling, in the DFT code, 3 runs (4 to 12 atoms): 19 to 27 s each on 4 vCPUs (AMD EPYC).", "CCSD(T) in a triple-zeta basis, and MP2 in a quadruple-zeta one, in the DFT code (12 atoms): 173 s on 16 vCPUs (AMD EPYC).", "CCSD(T) in a triple-zeta basis, and MP2 in a quadruple-zeta one, in the DFT code, 2 runs (4 to 8 atoms): 27 to 82 s each on 8 vCPUs (AMD EPYC).", "PBE0-D3(BJ) single points of the two unrelaxed fragments, in the DFT code (4 atoms): 14 s on 4 vCPUs (AMD EPYC)."]}